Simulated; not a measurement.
{"material": "amorphous As₅Se₅₀Te₄₅", "nominal_atomic_percent": {"As": 5.0, "Se": 50.0, "Te": 45.0}, "how_its_cells_were_made": "A learned potential (a NEP) cooled 6 melts of about 100 atoms (starting temperature 1200 K) at 0.7 K/ps, under 0.3 GPa, and another, PET-MAD, annealed them. VASP, in r²SCAN+rVV10 without spin, then relaxed each glass's atoms and volume at 0 K. The melts were cooled under a load, which was chosen to bring six trial glasses near their measured densities. So fast a quench leaves more disorder than a real glass has, and the composition may really crystallise or unmix.", "cell": "Number 3 of 5. One cell's values scatter about the glass's.", "atoms_in_the_cell": {"As": 6, "Se": 50, "Te": 45}, "structure": {"method": "A learned potential's quench, last relaxed in r²SCAN+rVV10 by our DFT code.", "cubic_cell_side_angstrom": 14.917, "positions_angstrom": {"As": [[9.3, 3.45, 12.59], [14.59, 8.33, 13.97], [12.89, 13.04, 5.32], [8.68, 7.48, 3.1], [14.79, 1.3, 0.52], [9.45, 12.55, 7.85]], "Se": [[9.42, 13.15, 5.45], [13.63, 13.9, 3.18], [5.61, 1.62, 8.58], [0.19, 14.63, 6.81], [7.35, 3.19, 3.12], [9.51, 10.09, 12.54], [10.43, 1.52, 6.68], [11.3, 11.04, 8.17], [1.54, 3.22, 8.69], [2.92, 6.54, 7.33], [13.31, 9.57, 12.36], [1.91, 0.23, 1.35], [7.21, 9.4, 3.61], [6.34, 13.74, 14.48], [7.2, 6.29, 1.61], [7.99, 1.74, 13.78], [9.08, 8.4, 10.91], [7.65, 10.95, 8.08], [2.75, 12.18, 4.99], [4.6, 6.75, 14.17], [12.26, 7.61, 4.36], [13.22, 3.2, 8.75], [14.41, 11.17, 5.58], [14.11, 12.55, 14.76], [8.01, 4.0, 10.7], [10.38, 13.92, 14.69], [3.31, 4.09, 9.96], [1.39, 6.55, 3.86], [3.43, 9.86, 8.09], [11.0, 11.88, 4.25], [5.06, 6.24, 4.52], [12.46, 4.66, 12.54], [14.63, 1.0, 11.14], [14.12, 0.22, 13.28], [6.59, 1.28, 10.8], [0.7, 3.49, 14.89], [3.69, 0.97, 5.75], [7.08, 13.1, 1.7], [9.65, 8.97, 1.4], [12.77, 5.28, 14.75], [2.6, 7.01, 12.95], [10.41, 9.21, 5.76], [5.17, 10.42, 12.99], [12.99, 8.89, 0.7], [7.34, 1.19, 4.38], [10.77, 1.72, 11.81], [7.87, 4.07, 6.65], [2.68, 6.14, 1.88], [11.52, 2.19, 1.17], [12.77, 2.29, 4.89]], "Te": [[5.44, 9.03, 1.8], [3.93, 1.42, 13.46], [10.87, 7.22, 14.76], [13.89, 9.81, 3.46], [9.91, 0.3, 1.9], [10.71, 3.6, 8.14], [3.09, 3.65, 1.97], [4.99, 9.23, 6.17], [6.63, 7.79, 10.75], [11.69, 11.79, 0.28], [13.53, 5.78, 8.93], [4.17, 12.41, 14.24], [11.18, 3.61, 3.26], [1.66, 12.29, 11.3], [0.02, 11.56, 9.13], [9.34, 5.01, 0.91], [6.3, 5.55, 12.39], [2.18, 3.37, 12.73], [0.64, 11.56, 1.76], [14.61, 5.68, 11.47], [5.97, 12.85, 8.19], [1.7, 4.55, 6.34], [2.62, 14.03, 6.97], [11.72, 5.5, 6.1], [1.78, 9.71, 0.0], [5.5, 13.8, 10.8], [13.89, 5.76, 3.18], [5.23, 11.77, 5.01], [5.68, 4.1, 8.16], [9.35, 12.5, 11.41], [11.74, 14.88, 8.47], [10.01, 7.36, 7.43], [11.98, 12.34, 10.39], [9.41, 0.51, 9.99], [5.03, 3.82, 4.22], [0.07, 2.93, 3.76], [14.65, 8.97, 10.2], [1.33, 8.62, 7.32], [7.47, 6.53, 6.13], [2.95, 6.73, 10.45], [5.65, 14.56, 3.27], [5.93, 2.79, 14.86], [7.13, 9.72, 14.52], [2.05, 14.89, 10.64], [0.97, 0.11, 3.84]]}}, "density": {"method": "The volume that VASP's r²SCAN+rVV10 gave after the learned potential's quench.", "known_error": "It was about 4% under the measured density in 32 chalcogenide glasses and films.", "g_per_cm3": 5.07}, "thermal_conductivity": {"method": "Calculated by the harmonic theory of Allen and Feldman, in r²SCAN+rVV10 without spin, by our plane-wave PAW DFT code. That relaxed the cell's atoms again at its volume, to 0.003 eV/Å, and found its force constants by perturbation theory, at 300 eV and Γ. They were interpolated to 4×4×4 wavevectors, with the long-ranged forces of the Born charges. A mode's diffusivity sums its couplings to the others by the heat flux, and we gave that sum's delta function a Gaussian's standard deviation of 0.3 meV, which is four spacings of the lower half of the modes. The modes have Bose–Einstein statistics, and the structure is frozen at every temperature. Anharmonicity, the long free paths of sound waves, any electrons' heat and a film's interfaces are left out.", "known_error": "It usually reads low, and it failed its check on changes. For about 35 chalcogenide glasses and films at room temperature, it gave a median of about 0.75 of the measured value, and 0.6 to 1.15 for eight in ten. Most bulk selenides read about 0.7, as did Ge₂Sb₂Te₅, the best-measured film, while one laboratory's films and two Te-rich glasses mostly read high. It followed the changes among bulk Ge–Ga–Se glasses, but among like tellurides it did worse than assuming none. Other temperatures are unchecked, and many such glasses soften or crystallise below 600 K.", "at_300_k_w_per_m_k": 0.138, "along_x_y_and_z_at_300_k_w_per_m_k": [0.13, 0.15, 0.133], "by_temperature_w_per_m_k": {"100 K": 0.129, "150 K": 0.134, "200 K": 0.136, "250 K": 0.137, "300 K": 0.138, "400 K": 0.138, "500 K": 0.139, "600 K": 0.139}}, "dielectric_response": {"method": "Perturbation theory in r²SCAN+rVV10 by our DFT code, on one shifted k-point, with the ions' part from the harmonic modes at Γ. One soft mode can dominate that part in a cell.", "known_error": "These weren't checked against measurements, and defect levels in a quenched cell's gap can inflate them. In 99 chalcogenide cells the electronic constant was a median 6% above that of a method in VASP, and the static one 9%. In this cell, the program warned that the k-points may be too few for this response.", "electronic_dielectric_constant": 13.6, "static_dielectric_constant": 27.7, "mean_born_charges_e": {"As": 1.9, "Se": -0.98, "Te": 0.84}}, "notes_on_the_results": {"remarks": ["One melt gave no relaxation. The relaxation stalled."]}, "run_times": ["r²SCAN+rVV10 relaxation, perturbation theory with a field and Allen–Feldman sums in our DFT code (101 atoms): 3,239 s on 16 vCPUs (AMD EPYC)."]}